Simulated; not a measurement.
{"formula": "MgSiP2", "space_group": "Pna2_1", "property": "point defect", "of": {"defect": "P vacancy", "site": ["P", "4a", 0.1029, 0.1458, 0.3997]}, "method": {"name": "HSE06 supercell at one k-point, with the atoms held where r²SCAN left them after a search in PBEsol, and corrected for its size", "program": "VASP 6.6.1, with our DFT code for the band gap and the permittivities, and pydefect 0.10.1 for the correction", "known_error": "Seven anion vacancies' levels were 0.5 eV from measured ones on average."}, "notes": ["The remaining notes are on the crystal's structure and ground state.", "The gap in r²SCAN is typically 20 to 30% too narrow, by our tests."], "caution": "Some of these results are doubtful; see the notes after them.", "structure": {"cell": {"a": 6.574, "b": 8.04, "c": 6.349}, "sites": [["Mg", "4a", 0.0881, 0.1205, 0], ["Si", "4a", 0.0694, 0.626, 0.0038], ["P", "4a", 0.0524, 0.6072, 0.3593], ["P", "4a", 0.1029, 0.1458, 0.3997]], "relaxed_in": "r²SCAN", "starting_structure": "a calculated one from the Alexandria database"}, "values": {"host_band_gap_eV": 2.54, "stable_charges": [3, 2, 1, 0, -1], "further_charges_may_be_stable": true, "transition_levels": [{"charges": "+3/+2", "above_valence_band_eV": 0.45, "below_conduction_band_eV": 2.1}, {"charges": "+2/+1", "above_valence_band_eV": 0.53, "below_conduction_band_eV": 2.02}, {"charges": "+1/0", "above_valence_band_eV": 1.14, "below_conduction_band_eV": 1.4}, {"charges": "0/-1", "above_valence_band_eV": 1.5, "below_conduction_band_eV": 1.05}]}, "ground_state": {"method": "r²SCAN", "program": "our DFT code", "energy_above_hull_meV_per_atom": 0, "magnetic_order": "none"}, "notes_on_the_results": {"notes": ["Charges from +3 to −1 were calculated, in a supercell of 64 atoms whose images lie 12.2 Å apart. There, at one mean-value k-point, away from Γ, VASP relaxed 14 defect structures with PBEsol, and then, with r²SCAN, the best at each charge that the defect held. A relaxation stops, often at its first step in the second functional, once it is predicted to gain under 4 meV more in the first or 8 meV in the second, and that gain is counted. One that runs out of steps may have up to 50 meV left. The size correction (after Kumagai and Oba) uses a static permittivity of 9.7 to 10.4 by axis. Of two sites it is on the one that is lowest at a charge of +3, by 0.46 eV in PBEsol. Its other charges were started only there, and on another site its levels may differ.", "VASP then ran HSE06 on five of the defect's structures and on the perfect cell, with the atoms held. Those are the states that were stable in r²SCAN or might become so, and the hybrid hasn't tested any other charge. The valence-band top is the perfect cell's highest level, moved by r²SCAN's step from its k-point to the true top, and the gap of 2.5 eV is HSE06's by our DFT code.", "As the Fermi level rises through the gap, the defect's charge seems to go from +3 to +2, then +1, then 0, then −1. (+3/+2) lies 0.45 eV above the valence-band top and 2.10 eV below the conduction-band bottom. (+2/+1) lies 0.53 eV above the valence-band top and 2.02 eV below the conduction-band bottom. (+1/0) lies 1.14 eV above the valence-band top and 1.40 eV below the conduction-band bottom. (0/−1) lies 1.50 eV above the valence-band top and 1.05 eV below the conduction-band bottom.", "Counting from the valence-band top, the study from r²SCAN's energies, in the same gap, has (+3/+2) at 0.42 eV; (+2/+1) at 0.50 eV; (+1/0) at 1.18 eV; (0/−1) at 1.58 eV.", "At a charge of +3, its 2 nearest Si (at first 2.26 Å away) move about 0.6 Å outwards, and its 2 nearest Mg (at first 2.56 Å away) move by 0.4 to 0.7 Å outwards. At a charge of +2, with one unpaired electron and 50% of the atoms' spin on one Si, its 2 nearest Si (at first 2.26 Å away) move by 0.1 to 0.5 Å outwards, and its 2 nearest Mg (at first 2.56 Å away) move by 0.3 to 0.7 Å outwards. At a charge of +1, its 2 nearest Si (at first 2.26 Å away) move by up to 0.1 Å outwards and 0.2 Å inwards, and its 2 nearest Mg (at first 2.56 Å away) move by up to 0.2 Å outwards and 0.1 Å inwards. At a charge of 0, with one unpaired electron and 51% of the atoms' spin on two Si, its 2 nearest Si (at first 2.26 Å away) move about 0.1 Å inwards, and its 2 nearest Mg (at first 2.56 Å away) move by up to 0.4 Å inwards. At a charge of −1, its 2 nearest Si (at first 2.26 Å away) move about 0.15 Å inwards, and its 2 nearest Mg (at first 2.56 Å away) move by 0.3 to 0.6 Å inwards.", "The study in r²SCAN has these doubts, which the hybrid hasn't tested. A separate search, for the crystal's doping limits, found this defect lower, with a formation energy at the valence-band top of 1.47 eV at a charge of +1 and 3.98 eV at −1, though perhaps on another site. So a stable charge or a level may be missing or wrong here.", "The charge +2 is stable by only 0.04 eV, which is within this method's error, so it may not be stable at all. HSE06 often makes so wide a gap too narrow, by a few tenths of an eV or, in the widest, by over 2 eV, so levels may lie further from one edge or both than is given, and one just inside the true gap may be missed.", "Another form of this crystal is 2 meV per atom lower, so this one may be unstable to a distortion that this supercell can't hold."]}, "run_times": {"this_property": ["Our DFT code, r²SCAN single point (16 atoms, 36 k-points): 12 s on 4 vCPUs (AMD EPYC).", "Our DFT code, HSE06 single point with band energies (16 atoms, 36 k-points, bands at 6 k-points): 2.0 min on 16 vCPUs (AMD EPYC).", "Our DFT code, r²SCAN single point with band energies (16 atoms, 64 k-points, bands at 4 k-points): 15 s on 4 vCPUs (AMD EPYC).", "Our DFT code, r²SCAN DFPT Γ-point phonons, permittivity and Born charges with their ground state (16 atoms, 48 k-points, 180-point k-mesh for the density and further k-points of its own for the field's response): 90 s on 16 vCPUs (AMD EPYC).", "pydefect, finite-size charge corrections, 19 runs: 2 to 3 s each on 4 vCPUs, summing to 43 s.", "Its runs, timed or not, include those on the perfect crystal, and the semilocal search for the defect's structures."]}}